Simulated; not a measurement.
{"formula": "IrPt5", "space_group": "Cmmm", "property": "relaxed structure and formation energy", "method": {"name": "r²SCAN", "program": "dft", "known_error": "On alloys and other crystals with few anions or none in our tests, it missed measured formation enthalpies by 0.05 eV per atom and volumes by 1.5% on average. Its competing phases and elements may have used any of our builds. Put on one zero, their energies agreed within 0.13 meV per atom in nine of ten, but about one magnetic run in fifty ended in another state."}, "notes": ["A learned potential took the relaxation's first steps, and DFT finished it. No distortion of lower symmetry was looked for, except any that an order of spins or orbitals brings, so the crystal may be unstable against one.", "The values with spin–orbit coupling rest on a further run, with no atom moved. All the others leave it out.", "The hull is built from a list of measured and predicted phases of these elements, in the same method. Most of those were relaxed by a learned potential and then loosely by DFT, which in a few left the potential's cell as it was.", "In our tests the cohesive energies of 22 transition metals missed by 0.4 eV per atom on average, and a compound carries its elements' errors in proportion.", "The states at the Fermi level are averaged over about 0.1 eV.", "A label such as Pt1 counts that element's sites, in the structure's order.", "The formation energy is relative to fcc Ir and fcc Pt.", "Our list of phases has no other structure of this formula, so none was compared."], "values": {"formation_energy_eV_per_atom": 0.055, "energy_above_hull_meV_per_atom": 55, "cohesive_energy_eV_per_atom": 5.87, "band_gap_eV": 0.0, "states_at_fermi_level_per_eV_per_atom": 1.62, "unenhanced_sommerfeld_coefficient_mJ_per_K2_per_mol_of_atoms": 3.83, "density_g_per_cm3": 21.39, "volume_Å3_per_atom": 15.11, "magnetic_order": "none", "formation_energy_with_spin_orbit_eV_per_atom": 0.055, "band_gap_with_spin_orbit_eV": 0.0, "states_at_fermi_level_with_spin_orbit_per_eV_per_atom": 1.52, "dimensions_of_bonding": 3, "is_polar": false, "nearest_neighbours_Å": {"Ir–Pt": 2.75, "Pt–Pt": 2.75}, "neighbours": {"Ir": "12 Pt (4 at 2.75 and 8 at 2.77 Å) [cuboctahedron]", "Pt1": "8 Pt (4 at 2.75 and 4 at 2.77 Å) and 4 Ir at 2.77 Å [cuboctahedron]", "Pt2": "10 Pt (6 at 2.77, 2 at 2.80 and 2 at 2.81 Å) and 2 Ir at 2.77 Å [cuboctahedron]", "Pt3": "2 Ir at 2.75 Å and 10 Pt at 2.75 to 2.83 Å [cuboctahedron]"}, "shortest_distances_of_other_pairs_Å": {"Ir–Ir": 3.92}, "lowest_mixture_of_other_formulas": [{"formula": "Pt", "share_of_atoms": 0.833}, {"formula": "Ir", "share_of_atoms": 0.167}], "energy_above_that_mixture_meV_per_atom": 55}, "structure": {"cell": {"a": 3.919, "b": 11.806, "c": 3.917}, "sites": [["Ir", "2a", 0, 0, 0], ["Pt", "2c", 0.5, 0, 0.5], ["Pt", "4i", 0, 0.3344, 0], ["Pt", "4j", 0, 0.1638, 0.5]], "relaxed_in": "r²SCAN", "before_relaxation": {"source": "a guess, made by putting other elements into a known structure and scaling its cell", "space_group": "Cmmm", "cell": {"a": 3.955, "b": 11.927, "c": 3.988}, "sites": [["Ir", "2a", 0, 0, 0], ["Pt", "2c", 0.5, 0, 0.5], ["Pt", "4i", 0, 0.338, 0], ["Pt", "4j", 0, 0.1633, 0.5]]}}, "notes_on_the_results": {"notes": ["No lower state came from starting with parallel or opposed spins. The first, coarse run had moments, which died in the relaxation."]}, "run_times": {"relaxation_and_ground_state": ["The learned potential PET-MAD, first guess at the structure, which DFT may not use (6 atoms): 16 s on 4 vCPUs (AMD EPYC).", "r²SCAN single point, 20 runs: from 8 s (6 atoms, 324 k-points, light settings) to 27 s (12 atoms, 200 k-points, spin-polarised, light settings) on 4 vCPUs (AMD EPYC), summing to 4.7 min.", "r²SCAN single point, 2 runs (12 atoms, spin-polarised, light settings): 12 s (200 k-points) and 13 s (270 k-points) on 16 vCPUs (AMD EPYC).", "r²SCAN relaxation, 2 runs (6 atoms, 400 k-points, spin-polarised, 5 steps): 12 to 13 s each on 16 vCPUs (AMD EPYC).", "r²SCAN single point with band energies (6 atoms, 480 k-points, bands at 375 k-points): 9 s on 16 vCPUs (AMD EPYC).", "r²SCAN single point with density of states (6 atoms, 192 k-points, 1,536-point k-mesh for the density of states): 14 s on 4 vCPUs (AMD EPYC).", "r²SCAN+SOC single point with density of states (6 atoms, 192 k-points, 1,536-point k-mesh for the density of states): 16 s on 16 vCPUs (AMD EPYC).", "Together these used 41 vCPU-minutes."]}}